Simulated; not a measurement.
{"subject": "Segregation of Mo in place of Si to the coincidence interface of Si-terminated CoSi2(111) with Ru(0001)", "series": ["Guests in place of Si at the coincidence interface of Si-terminated CoSi2(111) with Ru(0001), in which the guest changes", "Mo in place of Si at the interfaces of CoSi2 (fluorite), in which the other material or the faces that meet changes"], "method": "Plane-wave PAW r²SCAN, at a cutoff of 510 eV, with no spin–orbit coupling, zero-point energy or entropy. The periodic cell has 157 sites and one guest for every 0.86 nm² of the interface, 9.9 Å from its images. Its size is fixed, and its second interface, whose atoms are held, is 15.3 Å away across the CoSi2. The learned potential PET-MAD proposed forms at the interface from 48 starts. r²SCAN relaxed 6 of those forms, mostly the likeliest to be lowest. The perfect crystal, in a cell of 96 sites, was searched likewise. Throughout, the perfect crystal included, the guest replaces one Si atom. It may prefer another sort of site, which isn't compared here. A guest beside a vacancy wasn't tried, and a large one may lie lower there. Nor was it tried on the sites of the Ru or inside that, where it may lie lower. Relaxations ran to 0.015 eV/Å, looser than the program's default, on 4 k-points with a Gaussian smearing of 0.25 eV. Each energy is a single point on 27 k-points, at a smearing of 0.15 eV, with a search for lower electronic states, extrapolated to no smearing. In those the program solves a few k-points and interpolates to the rest, which isn't its default, and the search's trials take a coarser mesh. The other cells' meshes are about as dense. The other methods are such single points on r²SCAN's lowest structures, scaled to their own volume of CoSi2: PBEsol (390 eV, lengths × 0.9993) and RPBE (390 eV, lengths × 1.0144). Neighbours are an element's atoms up to 1.25 times as far as its nearest. A segregation energy is a form's energy less that of the guest's lowest form in the perfect crystal, so a negative one means that the interface binds it. Whether the guest would dissolve or precipitate isn't tested.", "known_errors": "In our tests on 6 cases at interfaces, twice the area moved the lowest segregation energy by 0.04 eV on average (8% of the mean size, and at most 0.11 eV), and the change in the work of separation by 0.07 eV on average (8% of the mean size, and at most 0.18 eV). Harder searches on other potentials found a form over 0.05 eV lower, in the bulk or at the interface, in none of 20 random cases, and on the faces in 4 of 20. None of those tests had a compound wire or SiO2. ", "lab_check": "Too few measurements could be compared to pass or fail our segregation energies at interfaces. Against the only one, a loosely measured enthalpy at Al's interface with Al₂O₃, r²SCAN bound the guest too weakly, by 57% of the measured size.", "clean_interface": {"method": "r²SCAN", "surface_cells_of_wire_and_partner": [7, 13], "angle_between_their_shortest_lattice_vectors_deg": 5.2, "wire_strain_percent": 0, "partner_principal_strains_percent": [2.0, 2.0], "wire_thickness_A": 15.3, "partner_thickness_A": 8.5, "wire_atoms_in_a_full_layer": 21, "wire_atoms_added_at_the_interface": 0, "wires_outer_layers": [{"atoms": 21, "spacing_from_the_partners_first_layer_A": 2.6}], "pairs_across_the_interface": {"Co-Ru": {"shortest_A": 2.7, "within_3.26_A": {"pairs_per_nm2": 17.5, "mean_A": 2.77}}, "Si-Ru": {"shortest_A": 2.28, "within_3.08_A": {"pairs_per_nm2": 29.2, "mean_A": 2.61}}}, "a_layer_of_the_wire": "It has 3 planes, over which its values are means. The outermost plane is 1.89 Å from the partner's first layer.", "work_of_separation_J_m2": 3.85, "work_of_parting_one_layer_within_the_wire_J_m2": 3.13, "found_by": "learned potentials' searches over translations and the number of the wire's formula units, with the lowest forms relaxed in r²SCAN. The orientation and termination were chosen, and the interface was kept sharp."}, "in_the_perfect_crystal": [{"form": "in place of Si", "r²SCAN": {"site_without_the_guest": {"neighbours": "4 Co at a mean 2.30 Å and 6 Si at a mean 2.66 Å", "Voronoi_volume_A3": 13.5}, "guest_to_neighbours_A": {"Co": [2.32, 2.32, 2.32, 2.32], "Si": [2.69, 2.69, 2.69, 2.69, 2.69, 2.69]}, "guest_Voronoi_volume_A3": 13.9, "largest_move_of_the_host_A": 0.04, "guest_Bader_charge_e": 0.8}}], "at_the_interface": [{"form": "in place of Si, 2.4 Å from the plane (the roomiest site)", "such_places_per_nm2": 3.5, "r²SCAN": {"site_without_the_guest": {"neighbours": "4 Co at a mean 2.34 Å and 6 Si at a mean 2.66 Å", "Voronoi_volume_A3": 13.6}, "guest_to_neighbours_A": {"Co": [2.31, 2.35, 2.37, 2.37], "Si": [2.66, 2.68, 2.69, 2.74, 2.74, 2.82]}, "guest_Voronoi_volume_A3": 14.1, "largest_move_of_the_host_A": 0.12, "guest_Bader_charge_e": 0.79, "segregation_energy_eV": 0.02}}, {"form": "in place of Si, 2.5 Å from the plane", "such_places_per_nm2": 3.5, "r²SCAN": {"site_without_the_guest": {"neighbours": "4 Co at a mean 2.32 Å and 6 Si at a mean 2.60 Å", "Voronoi_volume_A3": 13.0}, "guest_to_neighbours_A": {"Co": [2.29, 2.3, 2.31, 2.48], "Si": [2.53, 2.55, 2.64, 2.69, 2.72, 2.73]}, "guest_Voronoi_volume_A3": 13.5, "largest_move_of_the_host_A": 0.14, "guest_Bader_charge_e": 0.75, "segregation_energy_eV": 0.2}}, {"form": "in place of Si, 2.4 Å from the plane", "such_places_per_nm2": 1.17, "r²SCAN": {"site_without_the_guest": {"neighbours": "4 Co at a mean 2.30 Å, 6 Si at a mean 2.69 Å and 1 Ru at a mean 2.79 Å", "Voronoi_volume_A3": 13.0}, "guest_to_neighbours_A": {"Co": [2.31, 2.33, 2.33, 2.33], "Si": [2.69, 2.7, 2.7, 2.76, 2.76, 2.76], "Ru": [2.74]}, "guest_Voronoi_volume_A3": 13.4, "largest_move_of_the_host_A": 0.06, "guest_Bader_charge_e": 0.78, "segregation_energy_eV": 0.48}}, {"form": "in place of Si, 0.9 Å from the plane", "such_places_per_nm2": 1.17, "r²SCAN": {"site_without_the_guest": {"neighbours": "3 Co at a mean 2.29 Å, 3 Ru at a mean 2.46 Å and 3 Si at a mean 2.72 Å", "Voronoi_volume_A3": 13.1}, "guest_to_neighbours_A": {"Co": [2.33, 2.33, 2.33], "Ru": [2.53, 2.53, 2.53], "Si": [2.73, 2.73, 2.73]}, "guest_Voronoi_volume_A3": 13.8, "largest_move_of_the_host_A": 0.08, "guest_Bader_charge_e": 0.82, "segregation_energy_eV": 0.95}}, {"form": "in place of Si, 1.0 Å from the plane", "such_places_per_nm2": 3.5, "r²SCAN": {"site_without_the_guest": {"neighbours": "3 Co at a mean 2.28 Å, 3 Ru at a mean 2.62 Å and 3 Si at a mean 2.63 Å", "Voronoi_volume_A3": 13.1}, "guest_off_that_site_A": 0.32, "guest_to_neighbours_A": {"Ru": [2.28], "Co": [2.31, 2.33, 2.34], "Si": [2.67, 2.67, 2.67]}, "guest_Voronoi_volume_A3": 14.1, "largest_move_of_the_host_A": 0.33, "guest_Bader_charge_e": 0.78, "segregation_energy_eV": 1.1}}, {"form": "in place of Si, 0.9 Å from the plane (the tightest site)", "such_places_per_nm2": 3.5, "r²SCAN": {"site_without_the_guest": {"neighbours": "3 Co at a mean 2.27 Å, 3 Ru at a mean 2.51 Å and 3 Si at a mean 2.64 Å", "Voronoi_volume_A3": 12.4}, "guest_to_neighbours_A": {"Co": [2.27, 2.4, 2.41], "Ru": [2.36, 2.47, 2.78, 2.86], "Si": [2.64, 2.68, 2.84]}, "guest_Voronoi_volume_A3": 13.1, "largest_move_of_the_host_A": 0.1, "guest_Bader_charge_e": 0.72, "segregation_energy_eV": 1.27}}], "lowest_form": {"segregation_energy_eV": {"r²SCAN": 0.02, "PBEsol": 0.0, "RPBE": 0.02}, "agreement": "In r²SCAN, PBEsol and RPBE the value is within 0.05 eV of zero."}, "cohesion": {"method": "The cell is parted between its two materials by 13 Å of vacuum, with a dipole correction, and relaxed. The change in the work of separation is the guest's energy on the faces less that in its lowest form at the interface (Rice and Wang's measure), so a positive one strengthens it and a negative one embrittles it. This is ideal brittle parting, with no plasticity, and it matters only as far as the guest gathers there. r²SCAN relaxed 5 forms on the faces, all but one from the potential. The two materials stay joined at the cell's second interface.", "lab_check": "This sort missed its lab check, of the sign of a guest's effect on adhesion. With the guest in the lowest form that counted on either face, r²SCAN (in some cases r²SCAN+rVV10) had the right sign in 12 of 13 cases where it lowers a measured adhesion, and in 6 of 11 where it raises one (3 of 11 before we found values on oxides' faces unsound, and stopped counting them). With the guest kept on the wire's face those were 9 of 13 and 9 of 11. Most of the measurements are loose, and a bare face can be far more reactive than a real one.", "with_the_guest_on_the_face_of_the_wire": {"form": "in place of Si, 2.9 Å beneath the outermost plane of the face of CoSi2", "r²SCAN": {"site_without_the_guest": {"neighbours": "4 Co at a mean 2.31 Å and 6 Si at a mean 2.65 Å", "Voronoi_volume_A3": 13.5}, "guest_to_neighbours_A": {"Co": [2.3, 2.33, 2.33, 2.33], "Si": [2.68, 2.68, 2.68, 2.71, 2.71, 2.72]}, "guest_Voronoi_volume_A3": 14.0, "largest_move_of_the_host_A": 0.08, "guest_Bader_charge_e": 0.81, "change_in_work_function_eV": -0.01, "segregation_energy_eV": -0.32}, "change_in_work_of_separation_eV_per_guest": {"r²SCAN": -0.34, "PBEsol": -0.29, "RPBE": -0.28}, "at_this_coverage": {"r²SCAN": {"J_m2": -0.06, "percent_of_the_clean_work": -1.7}}, "agreement": "The methods agree on the sign. In r²SCAN, PBEsol and RPBE it lowers the work of separation of the interface. They span 0.06 eV, or 18% of the largest."}, "with_the_guest_on_the_face_of_the_other_material": {"form": "1.6 Å beyond the outermost plane of the face of Ru, with one Si site left empty on the other face", "r²SCAN": {"site_without_the_guest": {"neighbours": "3 Co at a mean 2.27 Å and 3 Si at a mean 2.60 Å"}, "guest_to_neighbours_A": {"Ru": [2.33, 2.33, 2.35]}, "largest_move_of_the_host_A": 0.17, "guest_Bader_charge_e": 0.5, "change_in_work_function_eV": -0.62, "segregation_energy_eV": 1.69}, "change_in_work_of_separation_eV_per_guest": {"r²SCAN": 1.67, "PBEsol": 1.8, "RPBE": 1.49}, "at_this_coverage": {"r²SCAN": {"J_m2": 0.31, "percent_of_the_clean_work": 8.1}}, "agreement": "The methods agree on the sign. In r²SCAN, PBEsol and RPBE it raises the work of this parting, which isn't the easiest. They span 0.31 eV, or 17% of the largest."}, "notes_on_the_results": {"doubts": ["The clean CoSi2 parts more easily within itself, so this isn't where the joint would break, and its own atoms may also gain by staying on the other face."]}}, "structure": {"about": "The lowest form at the interface, relaxed in r²SCAN, in Å, from the guest outwards. The interface is normal to z.", "cell": [[9.396, 3.255, 0.0], [-7.517, 6.51, 0.0], [5.638, -1.085, 23.791]], "atoms": "Mo 0.00 0.00 0.00; Co -1.95 -1.14 0.48; Co 0.00 2.14 0.98; Co 1.85 -1.23 0.83; Co 0.05 0.00 -2.37; Si -0.20 -2.28 1.35; Si 0.01 2.16 -1.58; Si -2.14 0.90 1.35; Si 1.89 -1.14 -1.62; Si 2.19 0.95 1.35; Si -1.87 -1.12 -1.78; Ru 0.36 -1.04 3.26; Si 1.87 3.19 -0.14; Si -1.87 3.20 -0.14; Si 3.77 -0.10 -0.30; Si -1.83 -3.30 -0.28; Ru -1.20 1.22 3.38; Si -3.79 -0.02 -0.29; Si 1.88 -3.32 -0.15; Si -1.84 1.04 -3.27; Si 0.04 -2.18 -3.24; Si 1.88 1.07 -3.28; Ru 1.35 1.51 3.38; Ru -2.43 -1.29 3.13; Co 3.81 2.06 0.40; Co -1.87 3.17 -2.43; Co 1.85 3.23 -2.43; Ru 2.98 -0.81 3.24; Co -3.81 2.23 0.83; Co 1.89 -3.29 -2.41; Co -3.74 0.00 -2.52; Co 3.73 -0.07 -2.54; Co 0.10 -4.44 0.83; Co -1.82 -3.31 -2.52; Si 3.92 -2.03 1.34; Si -3.75 2.15 -1.62; Ru 1.88 -3.32 2.67; Si 3.76 2.12 -1.82; Si 0.01 -0.04 -4.74; Ru -0.17 3.60 3.39; Ru -0.87 -3.64 3.24; Ru -4.02 0.97 3.23; Si -0.01 4.28 -3.27; Ru 0.17 0.45 5.39; Ru 4.11 1.72 3.11; Si -3.74 -2.21 -3.27; Si 3.77 -2.25 -3.24; Ru -1.01 -1.99 5.27; Si -5.54 0.82 1.33; Ru 2.53 4.00 3.27; Co 5.68 -1.08 0.41; Si 5.62 1.01 1.33; Ru 1.75 -1.79 5.32; Ru -2.64 0.21 5.30; Co -1.86 1.04 -5.56; Co 0.02 -2.22 -5.53; Co 1.87 1.04 -5.57; Si -1.88 3.20 -4.76; Si 1.88 3.21 -4.76; Si 5.65 -1.13 -1.82; Si -3.75 -0.04 -4.81; Si 3.76 -0.05 -4.82; Ru 2.94 0.77 5.30; Si -1.87 -3.32 -4.81; Ru -1.51 2.77 5.39; Ru 1.33 3.07 5.39; Ru 4.60 -3.17 3.28; Ru 5.77 -0.65 3.11; Si -5.66 1.06 -3.24; Si -1.86 -1.13 -6.28; Si 0.00 2.12 -6.35; Si 1.88 -1.13 -6.33; Ru 0.60 -4.19 5.32; Co 0.01 4.27 -5.56; Co 3.75 -2.23 -5.53; Co -3.75 -2.22 -5.55; Ru 4.47 -1.49 5.28; Ru 3.26 -3.99 5.32; Ru 0.32 -1.12 7.42; Ru -5.35 0.02 5.28; Ru -1.34 1.13 7.33; Ru 1.50 1.43 7.33; Si -3.75 2.12 -6.33; Ru 5.63 1.02 5.23; Si 7.47 -1.97 1.32; Ru -2.50 -1.36 7.40; Si -7.48 2.11 -1.62; Co -5.63 1.05 -5.53; Si -5.63 3.20 -4.74; Ru 3.04 -0.81 7.44; Si 1.84 1.01 -7.86; Si 0.01 -2.25 -7.83; Si -1.89 1.07 -7.86; Ru -0.88 -3.56 7.44; Ru 1.87 -3.32 7.49; Si -5.64 -1.12 -6.28; Si 5.64 -1.14 -6.28; Ru -4.06 0.93 7.44; Ru 4.24 1.68 7.40; Ru 2.62 4.00 7.41; Co -1.84 -1.12 -8.56; Co 0.00 2.11 -8.68; Co 1.85 -1.18 -8.67; Si 0.03 4.27 -7.86; Si 3.73 -2.23 -7.83; Si -3.76 -2.23 -7.83; Ru 7.18 -1.18 5.30; Ru 4.56 -3.07 7.42; Ru 0.16 0.62 9.34; Ru 5.75 -0.52 7.40; Si 0.02 -0.04 -9.47; Si -5.62 1.05 -7.82; Co -3.77 2.16 -8.67; Ru -1.02 -1.92 9.49; Ru -2.54 0.21 9.44; Ru -1.37 2.71 9.34; Ru 1.20 2.99 9.34; Ru 1.72 -1.66 9.60; Ru 2.91 0.86 9.44; Si 3.76 -0.06 -9.28; Si -3.76 -0.06 -9.28; Si -1.88 -3.31 -9.28; Si -7.51 2.12 -6.33; Si -1.88 3.17 -9.47; Co 5.64 -1.19 -8.56; Co -5.68 -1.12 -8.56; Ru 0.51 -4.28 9.60; Ru 4.54 -1.51 9.49; Ru 7.34 -2.76 7.33; Ru 3.99 3.24 9.49; Ru 3.39 -4.02 9.60; Si -1.86 -1.10 -10.80; Si 0.00 2.11 -10.94; Si 1.87 -1.18 -10.95; Si 0.04 -0.28 11.42; Si -5.64 3.20 -9.51; Ru 5.63 1.02 10.06; Co -7.47 2.10 -8.67; Si -3.79 2.12 -10.95; Ru 7.14 -1.26 9.44; Co 0.00 2.11 11.72; Si 3.64 -0.25 11.39; Si 1.87 -3.32 11.40; Si -3.87 0.13 11.39; Si 2.04 3.34 11.42; Co -1.98 -1.12 11.88; Si -7.54 -0.05 -9.47; Co -1.91 -3.26 -11.50; Co -3.80 -0.12 -11.50; Co 3.82 -0.06 -11.50; Si 5.66 -1.19 -10.80; Si -5.70 -1.16 -10.80; Co 3.78 2.01 11.88; Si 5.42 -3.25 11.42; Co 5.71 -1.08 11.88; Si -7.49 2.12 -10.95; Si 7.73 -0.07 11.39"}, "run_times": ["relaxations with the learned potential PET-MAD, which propose the guest's sites, 3 runs (96 to 157 atoms): 63 to 223 s each on 16 vCPUs (AMD EPYC, Intel Xeon).", "r²SCAN relaxation, 10 runs (96 to 157 atoms): 70 to 897 s each on 8 vCPUs (AMD EPYC, Intel Xeon).", "r²SCAN single point, with a search for lower electronic states, in the DFT code, 2 runs (96 atoms): 477 to 517 s each on 8 vCPUs (AMD EPYC).", "PBEsol stresses of the perfect crystal, for its lattice, in the DFT code (3 atoms): 6 s on 16 vCPUs (AMD EPYC).", "PBEsol single point, with a search for lower electronic states, in the DFT code, 2 runs (96 atoms): 156 to 176 s each on 8 vCPUs (AMD EPYC).", "RPBE stresses of the perfect crystal, for its lattice, in the DFT code (3 atoms): 6 s on 16 vCPUs (AMD EPYC).", "RPBE single point, with a search for lower electronic states, in the DFT code, 2 runs (96 atoms): 163 to 234 s each on 8 vCPUs (AMD EPYC).", "r²SCAN single point, with a search for lower electronic states, in the DFT code, 8 runs (157 atoms): 876 to 1,864 s each on 16 vCPUs (AMD EPYC, Intel Xeon, Intel Xeon 6975P-C).", "PBEsol single point, with a search for lower electronic states, in the DFT code, 4 runs (157 atoms): 28 to 36 s each on one H100.", "PBEsol single point, with a search for lower electronic states, in the DFT code (157 atoms): 26 s on one H200.", "RPBE single point, with a search for lower electronic states, in the DFT code, 4 runs (157 atoms): 28 to 53 s each on one H100.", "RPBE single point, with a search for lower electronic states, in the DFT code (157 atoms): 28 s on one H200.", "r²SCAN relaxation (157 atoms): 15 s on one H200.", "r²SCAN relaxation, 6 runs (157 atoms): 14 to 20 s each on one H100.", "r²SCAN single point, with a search for lower electronic states, in the DFT code, 3 runs (157 atoms): 75 to 81 s each on one H100.", "PBEsol single point, with a search for lower electronic states, in the DFT code (157 atoms): 888 s on 16 vCPUs (Intel Xeon).", "RPBE single point, with a search for lower electronic states, in the DFT code (157 atoms): 1,054 s on 16 vCPUs (Intel Xeon)."]}